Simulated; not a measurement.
{"title": "A matched pair for the selective deposition of Mo: MoF₆, with Hacac as the inhibitor, on W(110) and on Si₃N₄", "precursor": "MoF₆ [molybdenum hexafluoride]", "inhibitor": "Hacac [acetylacetone (enol)]", "co-reactant": "H₂ [hydrogen]", "series": ["Selective deposition: each precursor, after Hacac [acetylacetone (enol)], on two surfaces. The first is bare W(110), and the second is amorphous Si₃N₄ with 4.3 NH₂ and 4.3 NH per nm²", "Selective deposition: MoF₆ [molybdenum hexafluoride], after each inhibitor, on two surfaces. The first is bare W(110), and the second is amorphous Si₃N₄ with 4.3 NH₂ and 4.3 NH per nm²"], "method": "Plane-wave PAW DFT, on periodic slabs. Learned potentials quenched any glass and proposed the poses and paths, and r²SCAN+rVV10 refined the lowest, so it gives the structures, bond lengths and charges. The other functionals' energies are single points on those structures, with hybrids only where the slab has a gap. A lower pose or path may exist, and only a few sorts of first reaction were searched. On a layer those were up to three sorts at what is left of the surface, and one attack on the inhibitor.", "known_errors": "Such calculations failed our test of whether they predict a measured selectivity. A kinetic rule, which we fixed beforehand, turned their energies into a call of growth on one surface, on the other, or with no selectivity. It was right for 22 of 50 published cases (44%), where always saying “no selectivity” is right for 25. Of the 25 selective cases it got 6 and had 3 backwards, and it called 9 of the other 25 selective. Where all the functionals agreed it was right for 19 of 38. On 24 further cases it got 11, as does that same guess. This tests the slabs, the energies and that rule together, and says nothing of any one energy's accuracy. The simpler comparisons of rates that are given here weren't tested themselves, and neither they nor the methods' agreement should be read as a forecast of whether or where a film grows. Each surface is one small, ideal patch, which is taken to stay as it is. A rate is that of the most reactive site that was found, however scarce, so a face with few such sites can seem as reactive as one with many. Steps, grain boundaries, dirt, later reactions, the precursor's decomposition in the gas and the growth of nuclei are left out, so a ratio of first steps' rates isn't a film's selectivity. This method's transition states missed our check against measurements: r²SCAN+rVV10 put 18 of 19, mostly of small molecules on silicon and metals, lower against the gas than experiments do, and was off by 0.38 eV on average (76% of their mean size, or 3.7 decades in a rate at 250 °C), and rev-vdW-DF2 by 0.30 eV (59%). A second check judged r²SCAN+rVV10's mean errors by pass marks that we fixed beforehand. Its measurements are mostly of small molecules, and its desorptions mostly of weakly bound ones, near 200 K. The 55 free-energy barriers to desorption from metals were 22% off, mostly too high, which passes, but is no better than guessing one value for all (rev-vdW-DF2 was 30% off, mostly too low, and misses). Without Au and Ag r²SCAN+rVV10's error is 32%, which would miss. The 31 on bare oxides and graphite were 18% off, which passes (rev-vdW-DF2 was 29% off, and misses). The 20 prefactors of desorption were 1.5 decades off, mostly too high, which only just passes, but is no better than guessing one value for all. The 16 free-energy barriers to a first reaction on metals were 26% off, mostly too low, which misses (rev-vdW-DF2 was 26% off, mostly too low, and misses). The 14 free-energy barriers to a layer's decomposition on metals were 51% off, mostly too high, which misses, and is no better than guessing one value for all (rev-vdW-DF2 was 50% off, and misses). The worst was four times too high, in a perfect layer that left its fragments no free site, and 3 more layers gave no value. The 10 chances that a precursor reacts at a collision were 4.2 decades off, too high in 8, which misses, and is no better than guessing one value for all (rev-vdW-DF2 was 4.0 decades off, too high in 8, and misses). About half of those references are our estimates from the dose that saturates a face, whereas the calculation is for its best site. The 12 chances that H₂ or CH₄ reacts at a collision with a metal were 1.6 decades off, too high in 12, which passes (rev-vdW-DF2 was 1.0 decades off, too high in 10, and passes). The 43 full layers' densities were 27% off, which misses. On metals the outcome was right for 42 of 43 molecules that react on heating, and 18 of 27 that leave whole, which misses. Another 5 of its slowest cases hadn't ended. No rate was checked for a precursor of Mo, Ru or Hf, on a native oxide, or for any precursor on a layer. The Si₃N₄ slab isn't in its lowest form. The values here count from the slab as it was prepared, unless they say otherwise.", "definitions": "Energies are electronic ones, in eV, with no zero-point term. A binding energy, a top and a reaction energy count from the surface and the molecule apart, and are negative where they lie lower. A reaction's top is its highest saddle, or what stands in for one, and its products may lie higher still. Its barrier is that top above the whole molecule's bound state, as it's given. No barrier was searched between that state and the gas or a path's start, so the desorption barrier is taken as the binding's size. A reaction's values are those of the site where its path was followed, and its product may lie lower at another. A table of the fastest reaction's rates takes each method's own fastest at each temperature. But on a layer each reaction's way in from the gas was followed too, and gives the top where it's the harder step. A layer's loss counts from the intact layer, with any co-reactant apart. It's that of one of the better-held molecules, so a weaker one may go sooner, and the last ones later. A method that has no value for it is given r²SCAN+rVV10's in the fates. Those and the uptakes are a freshly dosed layer's, before any co-reactant. A star marks what is bound to the surface, and ·H a molecule or ligand that has taken up a hydrogen.", "rates": {"about": "Rates are by transition-state theory, from each named method's energies on r²SCAN+rVV10's structures, with a value for each temperature. The spread is the range of the methods' logarithms. rev-vdW-DF2 and optB88-vdW are close kin, so their agreement shows little. Gases are ideal, with their translation, rigid rotation, symmetry number and spin. Calculated vibrations are r²SCAN+rVV10's harmonic ones, of the whole molecule and of the surface's light atoms that it engages. A small imaginary one counts as real, and any under 50 cm⁻¹ is raised to that. Estimated vibrations come from a rule of ours, which turns a gas's rigid motions into soft vibrations and is fitted to calculated ones, so their prefactors are only typical ones. On 919 calculated states, most of them outside that fit, it misses the free energy's thermal part by 12% on average (about 13-fold in a rate at 280 °C), and by far more with bulky ligands, so it's shifted to match a like calculated state where there is one. Every site is taken to cover 0.2 nm², to match the calculated one, to ignore its neighbours and to trap each molecule that strikes it while it's empty. Desorption follows from that by detailed balance. “At once” marks a constant over kT/h, about 10¹³ s⁻¹, where this theory fails and no spread is given. A reaction's rate is how fast an unreacted site is converted for good, if that were its only reaction. A product can fall back until its by-product leaves, or until a further step uses it up, which is assumed to take a second. Only the time that a site spends unreacted is counted, unless a reaction's note says otherwise, so a rate can exceed that step's. A reaction with no barrier, whose product lies below the bound molecule, is taken straight from the gas, with no wait as that molecule, so its rate is an upper limit. A layer's group that leaves as a molecule counts as lost only once it's in the gas. An H atom that splits off an arriving molecule on a metal is assumed not to return. The rate includes the wait for a molecule, so it can't exceed the collisions, and methods that all reach that limit may still differ on the barrier. Tunnelling, other conformers and a weakly bound molecule's free gliding are left out, so the spread isn't the whole error. These are single steps on an ideal face, and not rates of growth.", "celsius": [250, 400, 550], "pressures_Pa": {"precursor": 10, "inhibitor": 100, "co-reactant": 100}}, "surfaces": {"W(110)": {"is": "bare W(110)", "work_function_eV": {"r²SCAN+rVV10": 4.99}}, "Si₃N₄": {"is": "amorphous Si₃N₄ with 4.3 NH₂ and 4.3 NH per nm²", "note": "This is one patch of 1.2 nm² of one glass, whose sites differ from each other and from other patches'. Its top has tetrahedra that share an edge, which may be unusually reactive.", "slab's_band_edges_from_the_vacuum_eV": {"r²SCAN+rVV10": {"highest_filled": -4.53, "lowest_empty": -0.76}, "HSE06-D3(BJ)": {"highest_filled": -5.15, "lowest_empty": -0.75}}}}, "precursor_on_the_clean_surfaces": {"W(110)": {"cell": "1.13 nm², 64 atoms before the gas, 3×3 k-points and 570 eV", "whole_molecule": {"held_by": "4 bonds between its F and the face's W and 2 bonds between its Mo and the face's W", "shortest_distances_Å": {"its F to the face's W": 2.05, "its Mo to the face's W": 3.19}, "its_most_stretched_bond": "Mo–F, by 15%", "bader_charge_of_the_bound_molecule_e": -1.7, "binding_energy_eV": {"r²SCAN+rVV10": -3.48, "rev-vdW-DF2": -2.59, "optB88-vdW": -2.76, "spread": "0.89 eV (26%)"}, "vibrations": "calculated", "desorption": {"log10_prefactor_per_second_at_400_C": 16.0, "log10_rate_constant_per_second": {"r²SCAN+rVV10": [-16.4, -9.1, -4.5], "rev-vdW-DF2": [-7.8, -2.4, 0.9], "optB88-vdW": [-9.4, -3.7, -0.1], "spread": [8.6, 6.7, 5.4]}}}, "fastest_reaction_by_r²SCAN+rVV10_at_400_C": {"equation": "MoF₆ → MoF₄* + F* + F*, in which further bonds part too", "doubts": ["Some of these results are doubtful; see the notes after them."], "sort": "scission of its Mo–F bond", "lengths_at_its_top_Å": {"Mo–F, parting": 2.26}, "bader_charge_of_the_gas's_atoms_at_its_end_e": -3.01, "reaction_energy_eV": {"r²SCAN+rVV10": -5.88, "rev-vdW-DF2": -4.99, "optB88-vdW": -5.07, "spread": "0.89 eV (15%)"}, "vibrations": "calculated and estimated", "log10_prefactor_per_second_at_400_C": 12.7, "notes_on_the_results": {"doubts": ["One of its bonds parts where no saddle was located, so its saddle is that of another stage.", "Its saddle is very loose, or another motion's.", "Bonds other than its own changed too, and the energies include that.", "Its reaction energy is that of a lower form of the product, to which no way was calculated."]}}, "other_reactions": [{"equation": "MoF₆ → MoF₄* + F* + F*", "doubts": ["Some of these results are doubtful; see the notes after them."], "r²SCAN+rVV10": {"reaction_energy_eV": -5.97}, "notes_on_the_results": {"doubts": ["No path was found.", "Its reaction energy is that of a lower form of the product, to which no way was calculated."]}}]}, "Si₃N₄": {"cell": "1.16 nm², 105 atoms before the gas, 1×1 k-points and 570 eV", "whole_molecule": {"held_by": "1 bond between its Mo and the face's N and 4 hydrogen bonds between its F and the face's H", "shortest_distances_Å": {"its Mo to the face's N": 2.32, "its F to the face's H": 2.12}, "bader_charge_of_the_bound_molecule_e": -0.38, "binding_energy_eV": {"r²SCAN+rVV10": -1.23, "rev-vdW-DF2": -0.95, "optB88-vdW": -1.14, "HSE06-D3(BJ)": -1.15, "spread": "0.28 eV (23%)"}, "vibrations": "calculated", "desorption": {"log10_prefactor_per_second_at_400_C": 17.3, "log10_rate_constant_per_second": {"r²SCAN+rVV10": [7.0, 9.3, 10.8], "rev-vdW-DF2": [9.7, 11.4, 12.5], "optB88-vdW": [7.9, 10.0, 11.3], "HSE06-D3(BJ)": [7.8, 9.9, 11.3], "spread": [2.7, 2.1, 1.7]}}}, "fastest_reaction_by_r²SCAN+rVV10_at_400_C": {"equation": "N–H* + MoF₆ → N–MoF₅* + HF", "doubts": ["Some of these results are doubtful; see the notes after them."], "sort": "exchange of its F with the face's N–H", "lengths_at_its_top_Å": {"N–H, parting": 1.43, "Mo–F, parting": 1.9, "Mo–N, forming": 2.2}, "reaction_energy_with_the_by_product_in_the_gas_eV": {"r²SCAN+rVV10": -0.37, "rev-vdW-DF2": -0.33, "optB88-vdW": -0.47, "HSE06-D3(BJ)": -0.64, "spread": "0.31 eV (84%)"}, "desorption_barrier_of_the_by_product_eV": {"r²SCAN+rVV10": 0.44, "rev-vdW-DF2": 0.39, "optB88-vdW": 0.44, "HSE06-D3(BJ)": 0.35, "spread": "0.09 eV (20%)"}, "vibrations": "calculated", "log10_prefactor_per_second_at_400_C": 12.1, "notes_on_the_results": {"doubts": ["Another proposed path, which might be lower, came to nothing in DFT."]}}, "other_reactions": [{"equation": "MoF₆ → MoF₅* + F*, opening one of the face's Si–N bonds", "r²SCAN+rVV10": {"reaction_energy_eV": -1.85}, "notes_on_the_results": {"doubts": ["At 400 °C its product mostly falls back."]}}]}}, "inhibitor_on_the_clean_surfaces": {"W(110)": {"cell": "1.13 nm², 64 atoms before the gas, 3×3 k-points and 540 eV", "whole_molecule": {"held_by": "2 bonds between its O and the face's W and 6 bonds between its C and the face's W", "shortest_distances_Å": {"its O to the face's W": 2.01, "its C to the face's W": 2.2}, "its_most_stretched_bond": "C–O, by 11%", "bader_charge_of_the_bound_molecule_e": -1.36, "binding_energy_eV": {"r²SCAN+rVV10": -3.12, "rev-vdW-DF2": -2.61, "optB88-vdW": -2.42, "spread": "0.70 eV (22%)"}, "vibrations": "calculated", "desorption": {"log10_prefactor_per_second_at_400_C": 20.3, "log10_rate_constant_per_second": {"r²SCAN+rVV10": [-9.7, -2.9, 1.3], "rev-vdW-DF2": [-4.7, 0.9, 4.4], "optB88-vdW": [-2.9, 2.3, 5.6], "spread": [6.8, 5.2, 4.3]}}}, "fastest_reaction_by_r²SCAN+rVV10_at_400_C": {"equation": "Hacac → C₅H₇O₂* + H*, by C–H scission", "doubts": ["Some of these results are doubtful; see the notes after them."], "sort": "scission of one of its C–H bonds", "lengths_at_its_top_Å": {"C–H, parting": 1.46}, "bader_charge_of_the_gas's_atoms_at_its_end_e": -1.91, "vibrations": "calculated", "log10_prefactor_per_second_at_400_C": 13.3, "notes_on_the_results": {"doubts": ["Its reaction energy is that of a lower form of the product, to which no way was calculated."]}}, "other_reactions": [{"equation": "Hacac → acac* + H*, by O–H scission"}]}, "Si₃N₄": {"cell": "1.16 nm², 105 atoms before the gas, 1×1 k-points and 540 eV", "whole_molecule": {"held_by": "2 hydrogen bonds between its O and the face's H", "shortest_distances_Å": {"its O to the face's H": 2.11}, "bader_charge_of_the_bound_molecule_e": 0.0, "binding_energy_eV": {"r²SCAN+rVV10": -0.72, "rev-vdW-DF2": -0.67, "optB88-vdW": -0.85, "HSE06-D3(BJ)": -0.76, "ωB97M-V": -0.76, "spread": "0.18 eV (25%)"}, "vibrations": "calculated", "desorption": {"log10_prefactor_per_second_at_400_C": 17.1, "log10_rate_constant_per_second": {"r²SCAN+rVV10": [11.6, 12.8, "at once"], "rev-vdW-DF2": [12.0, "at once", "at once"], "optB88-vdW": [10.3, 11.9, 12.8], "HSE06-D3(BJ)": [11.2, 12.5, "at once"], "ωB97M-V": [11.1, 12.5, "at once"], "spread": [1.7, null, null]}}}, "fastest_reaction_by_r²SCAN+rVV10_at_400_C": {"equation": "NH₂* + Hacac → acac* + NH₃ (one of its paths)", "doubts": ["Its top is the highest structure on the lowest way through all that DFT's search calculated, and may be no true saddle.", "Some of these results are doubtful; see the notes after them."], "sort": "condensation of its O–H with the face's N–H group", "lengths_at_its_top_Å": {"O–H, parting": 1.83, "H–N, forming": 1.02, "Si–O, forming": 1.73}, "reaction_energy_with_the_by_product_in_the_gas_eV": {"r²SCAN+rVV10": -0.43, "rev-vdW-DF2": -0.37, "optB88-vdW": -0.56, "HSE06-D3(BJ)": -0.5, "ωB97M-V": -0.58, "spread": "0.21 eV (49%)"}, "vibrations": "calculated", "log10_prefactor_per_second_at_400_C": 11.9, "notes_on_the_results": {"doubts": ["An approximate top stands in for its transition state, so its rate is rough."]}}, "other_reactions": [{"equation": "Hacac → acac* + H*, by O–H scission, opening one of the face's Si–N bonds", "notes_on_the_results": {"doubts": ["At 400 °C its product mostly falls back."]}}, {"equation": "NH₂* + Hacac → acac* + NH₃ (one of its paths)", "r²SCAN+rVV10": {"reaction_energy_with_the_by_product_in_the_gas_eV": -0.04, "the_same_with_the_product_settled_to_a_lower_form_which_the_rates_do_not_use_eV": -0.2}}]}}, "inhibitor_layers": {"W(110)": {"form": "a layer of C₅H₇O₂ from Hacac, held by C–W and O–W bonds (Hacac → C₅H₇O₂* + ½ H₂)", "molecules_in_the_cell": 4, "molecules_per_nm2": 2.7, "height_Å": 4.1, "bonds_to_the_face": {"C–W": {"for_each_molecule": 4.0, "mean_Å": 2.34}, "O–W": {"for_each_molecule": 4.5, "mean_Å": 2.16}}, "share_of_the_face_hidden_from_above": 0.91, "widest_opening_from_above_Å": 1.3, "widest_opening_with_one_missing_Å": 5.1, "energy_of_adding_the_first_eV": {"r²SCAN+rVV10": -3.42, "rev-vdW-DF2": -3.03, "optB88-vdW": -3.04, "spread": "0.39 eV (11%)"}, "loss_by_H₂": {"equation": "C₅H₇O₂* + H₂ → Hacac + H*", "doubts": ["Some of these results are doubtful; see the notes after them."], "note": "In r²SCAN+rVV10 its top is crossed far faster than this, and the rate is set by the escape of what leaves.", "reaction_energy_with_the_by_product_adsorbed_eV": {"r²SCAN+rVV10": -0.29, "rev-vdW-DF2": -0.16, "optB88-vdW": -0.09, "spread": "0.20 eV (69%)"}, "reaction_energy_with_the_by_product_in_the_gas_eV": {"r²SCAN+rVV10": 2.28, "rev-vdW-DF2": 2.05, "optB88-vdW": 2.12, "spread": "0.23 eV (10%)"}, "vibrations": "calculated", "log10_rate_per_molecule_per_second": {"r²SCAN+rVV10": [-14.3, -7.2, -3.9], "rev-vdW-DF2": [-10.5, -5.3, -2.5], "optB88-vdW": [-10.8, -5.8, -2.9], "spread": [3.8, 1.9, 1.4]}, "notes_on_the_results": {"doubts": ["The layer is crowded, in that its weakest molecule gains 0.5 eV less than a lone one in r²SCAN+rVV10. Any one molecule's loss can relieve that, so a fast loss may only thin the layer."]}}}, "Si₃N₄": {"form": "a layer of C₅H₇O₂ from Hacac, held by O–Si bonds, in place of some of the face's NH₂ (Hacac + NH₂* → C₅H₇O₂* + NH₃)", "molecules_in_the_cell": 4, "molecules_per_nm2": 3.4, "height_Å": 4.0, "bonds_to_the_face": {"O–Si": {"for_each_molecule": 1.0, "mean_Å": 1.68}}, "hydrogen_bonds": {"the face's N–H to its O": {"for_each_molecule": 1.0, "mean_Å": 2.02}}, "share_of_the_face_hidden_from_above": 0.93, "widest_opening_from_above_Å": 1.2, "widest_opening_with_one_missing_Å": 3.9, "face's_protons_left_in_the_cell": {"N–H": 7}, "energy_of_adding_the_first_eV": {"r²SCAN+rVV10": -0.43, "rev-vdW-DF2": -0.37, "optB88-vdW": -0.56, "HSE06-D3(BJ)": -0.5, "ωB97M-V": -0.58, "spread": "0.21 eV (49%)"}, "notes_on_the_results": {"doubts": ["By r²SCAN+rVV10 this form wouldn't be taken up in 100 s at 100 Pa and then stay for a second, between 100 and 300 °C, so the layer may not form."]}}}, "precursor_on_a_full_layer": {"W(110)": {"cell": "1.48 nm², with 140 atoms in the slab and its layer, 2×2 k-points and a cutoff of 570 eV", "doubts": ["Some of these results are doubtful; see the notes after them."], "not_searched": ["The clean face's reaction MoF₆ → MoF₄* + F* + F* wasn't searched here."], "whole_molecule": {"held_by": "the charge that it has traded with the surface, with no bond or hydrogen bond, going by distances", "shortest_distances_Å": {"its F to an inhibitor's H": 2.14}, "height_of_its_Mo_above_the_undisturbed_layer's_highest_heavy_atom_Å": 2.3, "bader_charge_of_the_bound_molecule_e": -0.78, "binding_energy_eV": {"r²SCAN+rVV10": -1.43, "rev-vdW-DF2": -1.13, "optB88-vdW": -1.37, "spread": "0.30 eV (21%)"}, "vibrations": "estimated", "desorption": {"log10_prefactor_per_second_at_400_C": 15.3, "log10_rate_constant_per_second": {"r²SCAN+rVV10": [3.0, 5.7, 7.5], "rev-vdW-DF2": [5.8, 8.0, 9.3], "optB88-vdW": [3.5, 6.1, 7.8], "spread": [2.8, 2.3, 1.8]}}}, "notes_on_the_results": {"doubts": ["The whole precursor binds more strongly once it has entered between the inhibitors, which is listed as a reaction.", "The bound precursor is partly or wholly an ion, with no bond to the face or the layer. Such ions repel, so this binding holds only for about one to a cell, and doesn't show that they would fill the sites. No hybrid checked that transfer of charge, which semilocal functionals tend to overstate."]}}, "Si₃N₄": "It isn't given here, since this layer isn't shown to stay at any of these temperatures, by any of the methods."}, "precursor_on_a_layer_with_one_molecule_missing": {"W(110)": {"cell": "1.48 nm², with 126 atoms in the slab and its layer, 2×2 k-points and a cutoff of 570 eV", "not_searched": ["No further reaction was searched, since in the learned potential the precursor reacts freely with the face itself."], "whole_molecule": {"held_by": "bonding of its F to the face's W and bonding of its Mo to the face's W", "shortest_distances_Å": {"its F to the face's W": 2.0}, "height_of_its_Mo_above_the_undisturbed_layer's_highest_heavy_atom_Å": -0.6, "bader_charge_of_the_bound_molecule_e": -1.89, "binding_energy_eV": {"r²SCAN+rVV10": -3.96, "rev-vdW-DF2": -3.18, "optB88-vdW": -3.42, "spread": "0.78 eV (20%)"}, "vibrations": "estimated", "desorption": {"log10_prefactor_per_second_at_400_C": 16.6, "log10_rate_constant_per_second": {"r²SCAN+rVV10": [-20.5, -12.2, -7.0], "rev-vdW-DF2": [-13.0, -6.4, -2.2], "optB88-vdW": [-15.4, -8.2, -3.7], "spread": [7.5, 5.8, 4.8]}}}, "fastest_reaction_by_r²SCAN+rVV10_at_400_C": {"equation": "MoF₆ → its products* (Mo–F parted)", "doubts": ["Some of these results are doubtful; see the notes after them."], "sort": "the reaction of a pose as DFT relaxed it", "vibrations": "estimated", "notes_on_the_results": {"doubts": ["No barrier was found on the path to its product, so its rate is an upper limit.", "That nothing hinders its way from the gas is the learned potential's finding alone."]}}}, "Si₃N₄": "It isn't given here, since this layer isn't shown to stay at any of these temperatures, by any of the methods."}, "comparison": {"about": "These are calculated steps on ideal slabs, and no forecast of whether or where a film grows, even where the methods agree. A rule that we built on such steps called 22 of 50 published cases of selective deposition rightly (44%), where always saying “no selectivity” gets 25. What follows comes from the same states as the rates above. The precursor's uptake is how often an empty site gains it for at least a second. Where the bound molecule stays that long, every collision is assumed to count, less any that a calculated saddle before that state turns back. Otherwise it's the collisions times the chance of its likeliest reaction that leaves its central atom there. It has a range where a product can fall back or carry that atom off, or where the whole molecule, if it ignored its neighbours, would fill most sites but leaves within a second, as the further step that uses that state up takes a second or no time. Where r²SCAN+rVV10 has a by-product leave within that second, its calculated exit is the further step, and gives no range. By our own criterion the inhibitor stays where a lone molecule takes the layer's form within 100 s at 100 Pa, and then can't return to the gas within a second. A form that loses an H to a metal, or an acidic one to a bare metallic nitride's N or a metal's adsorbed O (whose hop to the metal is assumed), stays instead unless it's over 0.2 eV uphill in free energy, with that H adsorbed or gone as H₂ at 0.1 Pa, and always where we lack the H's energy. The layer is then taken to be complete, unless heat removes one of its molecules, or takes one over the top of a scission on a metal (other than a β hydrogen's), within a second, which may only thin it, and the precursor then has no rate. Nor has it where a form that wouldn't last crosses such a top, or loses one of two fragments other than H, sooner than it returns to the gas. Otherwise, where no form stays the surface is taken to be clean, though a few molecules may still break there, and where only another form does, whose layer wasn't calculated, the precursor has no rate. A layer is full by our own cut-off on what a further molecule gains, and a missing molecule's site is as it was before the inhibitor came. Further bonds, cross-links and reactions of a molecule's leftover ligands are left out, and only a few sorts of loss were searched. A form that has given off a by-product is assumed not to return, though on a hydroxylated oxide it might, by taking a neighbouring OH's proton.", "the_inhibitor's_fate": {"W(110)": {"note": "These leave out its decomposition, which has no calculated rate.", "r²SCAN+rVV10": ["stays unless it decomposes", "stays unless it decomposes", "stays unless it decomposes"], "rev-vdW-DF2": ["stays unless it decomposes", "stays unless it decomposes", "stays unless it decomposes"], "optB88-vdW": ["stays unless it decomposes", "stays unless it decomposes", "stays unless it decomposes"]}, "Si₃N₄": {"r²SCAN+rVV10": ["reacts too slowly to stay", "reacts too slowly to stay", "reacts too slowly to stay"], "rev-vdW-DF2": ["reacts too slowly to stay", "reacts too slowly to stay", "reacts too slowly to stay"], "optB88-vdW": ["reacts too slowly to stay", "reacts too slowly to stay", "reacts too slowly to stay"], "HSE06-D3(BJ)": ["reacts too slowly to stay", "reacts too slowly to stay", "reacts too slowly to stay"], "ωB97M-V": ["reacts too slowly to stay", "reacts too slowly to stay", "reacts too slowly to stay"]}}, "log10_of_the_precursor's_uptake_on_W(110)_over_that_on_Si₃N₄": {"without the inhibitor": {"r²SCAN+rVV10": [0.2, 1.0, 1.7], "rev-vdW-DF2": [2.2, 2.9, 3.3], "optB88-vdW": [0.5, 1.8, "1.4 to 2.4"], "spread": [2.0, 1.9, 1.9]}}, "at_400_C": {"the inhibitor": "By r²SCAN+rVV10, on W(110) the inhibitor stays unless it decomposes, and on Si₃N₄ it reacts too slowly to stay. On W(110) the layer's form comes from scission of its O–H bond, but a lone molecule mostly reacts by scission of one of its C–H bonds, from which no way to that form was calculated. On W(110) no rate is given for the layer's loss by heat. On Si₃N₄ the inhibitor would react in about 10^3.4 s, so a longer dose or a slightly lower barrier would leave some of it. On Si₃N₄ the inhibitor's own barrier is rough, as its top is no saddle.", "without the inhibitor": "By r²SCAN+rVV10, on W(110) the precursor binds by 3.5 eV and stays, and is assumed to be taken up at every collision, which is an upper limit, as any barrier on its way in is left out. On Si₃N₄ the precursor is taken up by reacting (N–H* + MoF₆ → N–MoF₅* + HF), at about 10^3 s⁻¹. Its calculated uptake is at least tenfold faster on W(110) by all 3 methods. It's over 1 s⁻¹ on both by all 3 methods."}}, "run_times": {"about": "Measured hours of all the calculations that this pair draws on, most of which other records share. A card is a GPU.", "programs": ["dft", "dft", "PET-MAD-S 1.6.0", "simple-dftd3 1.7"], "r²SCAN+rVV10": {"core_hours": 1885.9, "card_hours": 0.22}, "rev-vdW-DF2": {"core_hours": 147.87}, "optB88-vdW": {"core_hours": 154.12}, "HSE06-D3(BJ)": {"core_hours": 1.99, "card_hours": 0.15}, "ωB97M-V": {"core_hours": 2.83, "card_hours": 0.17}, "searches, and other runs": {"core_hours": 448.36, "card_hours": 0.26}}}